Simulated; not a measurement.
{"formula": "Mn2(HPO3)F2", "space_group": "Pnma", "property": "relaxed structure and formation energy", "method": {"name": "r²SCAN+U (U = 1.7 eV on Mn)", "program": "dft", "known_error": "On oxides and halides with a U in our tests, it missed measured formation enthalpies by 0.03 eV per atom and volumes by 1% on average. Its competing phases and elements may have used any of our builds. Put on one zero, their energies agreed within 0.13 meV per atom in nine of ten, but about one magnetic run in fifty ended in another state."}, "notes": ["A learned potential took the relaxation's first steps, and DFT finished it. No distortion of lower symmetry was looked for, except any that an order of spins or orbitals brings, so the crystal may be unstable against one.", "The hull is built from a list of measured and predicted phases of these elements, in the same method. Most of those were relaxed by a learned potential and then loosely by DFT, which in a few left the potential's cell as it was.", "The energies of the metals with a U, and of O₂, F₂ and Cl₂, each have a shift that is fitted to measured formation enthalpies.", "In our tests on fluorides of Cr and Co, the method favoured the metal's higher valence by about 0.2 eV per metal atom, which bears on the energy above the hull.", "A label such as O1 counts that element's sites, in the structure's order.", "Our list of phases has no other structure of this formula, so none was compared.", "In our tests on oxides of divalent Mn or Ni, the gap in r²SCAN with a U was mostly too narrow, by up to 1.8 eV.", "r²SCAN+U can choose the wrong magnetic order, or give one to a crystal that really has none."], "values": {"formation_energy_eV_per_atom": -2.321, "energy_above_hull_meV_per_atom": 0, "band_gap_eV": 4.8, "gap_is_direct": false, "least_direct_gap_eV": 4.84, "density_g_per_cm3": 3.53, "volume_Å3_per_atom": 11.93, "magnetic_order": "antiferromagnetic", "kind_of_order_is_decided_in_this_method": true, "net_moment_μB_per_formula_unit": 0.0, "dimensions_of_bonding": 3, "is_polar": false, "nearest_neighbours_Å": {"H–P": 1.39, "P–O": 1.53, "Mn–F": 2.12}, "neighbours": {"Mn": "3 F (1 at 2.12, 1 at 2.14 and 1 at 2.16 Å) and 3 O (1 at 2.15, 1 at 2.19 and 1 at 2.22 Å) [MnF₃O₃ octahedron, angles 76 to 100°]", "H": "1 P at 1.39 Å", "P": "1 H at 1.39 Å and 3 O (2 at 1.53 and 1 at 1.55 Å)", "O1": "1 P at 1.55 Å and 2 Mn at 2.19 Å", "O2": "1 P at 1.53 Å and 2 Mn at 2.15 and 2.22 Å", "F": "3 Mn (1 at 2.12, 1 at 2.14 and 1 at 2.16 Å)"}, "shortest_distances_of_other_pairs_Å": {"Mn–Mn": 3.37}, "lowest_mixture_of_other_formulas": [{"formula": "Mn2(PO4)F", "space_group": "C2/c", "share_of_atoms": 0.547, "formation_energy_eV_per_atom": -2.569, "structure_is_from": "the Materials Project"}, {"formula": "MnF2", "space_group": "P4_2/mnm", "share_of_atoms": 0.231, "formation_energy_eV_per_atom": -2.953, "structure_is_from": "the Materials Project"}, {"formula": "PH3", "space_group": "Pnma", "share_of_atoms": 0.103, "formation_energy_eV_per_atom": -0.032, "structure_is_from": "our own calculations"}, {"formula": "MnH2P2O7", "space_group": "C2/c", "share_of_atoms": 0.103, "formation_energy_eV_per_atom": -2.122, "structure_is_from": "the Materials Project"}, {"formula": "H2", "share_of_atoms": 0.017}], "energy_above_that_mixture_meV_per_atom": -13}, "measured": ["Measured at 100 K: a = 7.561 Å, b = 10.234 Å and c = 5.516 Å (Orive et al., Inorganic Chemistry, 2011; COD 4327077). The relaxed volume is 0.6% larger. In the measured cell, the relaxed fractional coordinates put every atom but H within 0.02 Å of its measured place, and every H within 0.14 Å. A measured place of H is often rough, above all where it was found with X-rays, which hardly see H and put it too near the atom that it is bonded to.", "Measured: volume 11.86 Å³/atom (100 K, diffraction)."], "structure": {"cell": {"a": 7.586, "b": 10.234, "c": 5.53}, "sites": [["Mn", "8d", 0.0978, 0.0616, 0.2508], ["H", "4c", 0.2632, 0.25, 0.6865], ["P", "4c", 0.3356, 0.25, 0.9179], ["O", "4c", 0.1819, 0.25, 0.1012], ["O", "8d", 0.0518, 0.6265, 0.4419], ["F", "8d", 0.1547, 0.5453, 0.9277]], "relaxed_in": "r²SCAN+U (U = 1.7 eV on Mn)", "before_relaxation": {"source": "a measured one from the Crystallography Open Database", "space_group": "Pnma", "cell": {"a": 7.561, "b": 10.234, "c": 5.516}, "sites": [["Mn", "8d", 0.0979, 0.0618, 0.25], ["H", "4c", 0.268, 0.25, 0.711], ["P", "4c", 0.3356, 0.25, 0.9161], ["O", "4c", 0.1805, 0.25, 0.1011], ["O", "8d", 0.0514, 0.6265, 0.441], ["F", "8d", 0.1552, 0.5451, 0.9273]]}}, "notes_on_the_results": {"notes": ["Through its 3 O and 3 F, Mn shares edges with 2 Mn, and corners with 5 Mn (Mn–F/O–Mn 123 to 127°) and 3 P. Through its 1 H and 3 O, P shares corners with 6 Mn.", "The formation energy is relative to Mn's fitted energy, H₂ molecules, black P (measured enthalpies usually start from red P or else from white P, which lies higher), O₂'s fitted energy and F₂'s fitted energy.", "The relaxed crystal is itself among the listed phases, one from the Materials Project, and the Materials Project or the COD lists a sample in its space group.", "Occupations of the d shells' natural orbitals, out of 1 for each spin, with U = 1.7 eV on Mn: Mn, majority 1.00 × 3, 0.99 × 2 and minority 0.07 × 2, 0.03, 0.02 × 2.", "The band gap is indirect, from the zone-boundary point k = (0.5, 0.5, 0) to Γ. The least direct gap lies at Γ. Here k is in the reciprocal axes of the conventional cell."]}, "run_times": {"relaxation_and_ground_state": ["The learned potential PET-OMat, first guess at the structure, which DFT may not use (36 atoms): 10 s on 4 vCPUs (AMD EPYC).", "r²SCAN+U single point, 6 runs (36 atoms, 24 k-points, spin-polarised): from 25 s (light settings) to 48 s on 4 vCPUs (AMD EPYC), summing to 3.5 min.", "r²SCAN+U single point, 33 runs (spin-polarised): from 8 s (36 atoms, 24 k-points, light settings) to 86 s (36 atoms, 96 k-points) on 16 vCPUs (AMD EPYC), summing to 11 min.", "r²SCAN+U relaxation (36 atoms, 24 k-points, spin-polarised, 6 steps): 27 s on 16 vCPUs (AMD EPYC).", "r²SCAN+U single point with band energies, 2 runs (36 atoms, 96 k-points, spin-polarised): 51 s (bands at 45 k-points) and 71 s (bands at 74 k-points) on 16 vCPUs (AMD EPYC).", "Together these used 3.9 vCPU-hours."]}}